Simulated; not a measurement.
{"formula": "LiSrGaP2", "space_group": "C2/m", "property": "refractive index and optical absorption", "method": {"name": "r²SCAN by independent particles, moved to HSE06's gap, without excitons, local fields, phonons or spin–orbit coupling", "program": "dft", "known_error": "In our tests on 54 crystals with direct gaps over 1.2 eV, it missed the refractive index measured below the gap by 3% on average, while Abbe numbers were about a quarter too high, and absorption near the edge was often only half the measured."}, "notes": ["The onsets share the error of HSE06's gap. In our tests on 150 semiconductors to which it gave 1 to 4 eV, HSE06 missed the measured gap by 0.3 eV on average, and was up to about 1 eV too narrow in ionic ones.", "Coordinates of k are in the reciprocal axes of the conventional cell."], "caution": "Some of these results are doubtful; see the notes after them.", "structure": {"cell": {"a": 13.013, "b": 4.015, "c": 9.755, "beta": 124.55}, "sites": [["Li", "4i", 0.1483, 0, 0.4273], ["Sr", "4i", 0.3106, 0, 0.8564], ["Ga", "4i", 0.4638, 0, 0.3161], ["P", "4i", 0.0612, 0, 0.8464], ["P", "4i", 0.3362, 0, 0.419]], "relaxed_in": "r²SCAN", "starting_structure": "a calculated one from the Alexandria database"}, "values": {"refractive_index_at_long_wavelengths": 2.91, "electronic_permittivity": 8.45, "refractive_index_at_589_nm": 3.28, "refractive_index_at_589_nm_by_polarisation": {"at 11° from a": 3.13, "along b": 3.21, "at 23° from c": 3.48}, "birefringence_at_long_wavelengths": 0.149, "birefringence_at_589_nm": 0.358, "abbe_number": null, "onset_of_direct_absorption_at_1_per_μm_eV": 1.61, "onset_above_band_gap_eV": 0.17, "onset_of_direct_absorption_at_10_per_μm_eV": 2.89, "direct_absorption_at_589_nm_per_μm": 3.7, "efficiency_of_an_ideal_solar_cell_0.5_μm_thick_by_direct_absorption_percent": 25.8}, "ground_state": {"method": "r²SCAN", "program": "dft", "energy_above_hull_meV_per_atom": 59, "magnetic_order": "none"}, "notes_on_the_results": {"notes": ["Every transition is moved up by 0.39 eV, which makes the least direct gap 1.58 eV, as in HSE06. The band gap in HSE06 is 1.44 eV, and without phonons nothing is absorbed between the two.", "The transition across r²SCAN's least direct gap, at a point near k = (0.77, 0, −0.13), is weak: its Kane energy 2|p|²/m is 0.54 eV, as a mean over polarisations. The first transition at that point whose mean Kane energy is 1 eV or more lies 1.64 eV higher.", "Some polarisation reaches 1 per μm at 1.58 eV, and at 1.99 eV all of them do, a spread of 0.40 eV. The first polarisation lies along b and the last nearly perpendicular to the ab plane, 90° apart.", "Up to 9 eV, the mean ε₂, smoothed by 0.1 eV, has a peak of 15 at 4.2 eV.", "Light of 589 nm lies above the direct gap, so the index there is the real part of a complex one, which we haven't tested and which can change fast with the wavelength. The mean index rises by 0.2265 from 656 to 486 nm, for an Abbe number of 10.1, which doesn't count, since the crystal absorbs at or near those wavelengths.", "Sunlight (AM1.5G) offers 31.2 mA/cm² above the band gap of 1.44 eV, of which a film 500 nm thick on a mirror, with no reflection at its front, absorbs 24.6 by direct transitions. With only the radiative loss of a perfect absorber with that gap, a film's efficiency would be 25.8%.", "The remaining notes are on the crystal's structure and ground state.", "The crystal lies 59 meV per atom above another structure of this formula, one from our own calculations in space group P2_1/c.", "At its size, the gap in r²SCAN is typically 20 to 40% too narrow, by our tests, and can be under half the real one."]}, "run_times": {"this_property": ["HSE06 single point with band energies (10 atoms, 81 k-points, bands at 7 k-points): 20 s on 16 vCPUs (Intel Xeon).", "r²SCAN single point with independent-particle optics (10 atoms, 108 k-points, 87 bands, k·p interpolation between the k-points): 69 s on 4 vCPUs (Intel Xeon).", "r²SCAN single point with independent-particle optics (10 atoms, 108 k-points, 1 k-point for the optics, 25 empty bands): 33 s on 4 vCPUs (Intel Xeon).", "Together these used 12 vCPU-minutes."]}}